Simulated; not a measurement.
{"subject": "Segregation of Ge in place of Cu to the (112)[1-10] symmetric tilt boundary of CuAl2 (θ phase)", "series": ["Guests in place of Cu at the (112)[1-10] symmetric tilt boundary of CuAl2 (θ phase), in which the guest changes", "Ge in place of Cu at the grain boundaries of CuAl2 (θ phase), in which the boundary changes"], "method": "Plane-wave PAW r²SCAN, at a cutoff of 450 eV, with no spin–orbit coupling, zero-point energy or entropy. The periodic cell has 138 sites and one guest for every 0.83 nm² of the boundary, 9.8 Å from its images. Its size is fixed, and its second boundary, whose atoms are held, is 12.1 Å away. The learned potential PET-MAD proposed forms at the boundary from 61 starts. r²SCAN relaxed 9 of those forms, mostly the likeliest to be lowest. The perfect crystal, in a cell of 96 sites, was searched likewise. Throughout, the perfect crystal included, the guest replaces one Cu atom. It may prefer another sort of site, which isn't compared here. A guest beside a vacancy wasn't tried, and a large one may lie lower there. Relaxations ran to 0.015 eV/Å, looser than the program's default, on 6 k-points with a Gaussian smearing of 0.25 eV. Each energy is a single point on 31 k-points, at a smearing of 0.15 eV, with a search for lower electronic states, extrapolated to no smearing. In those the program solves a few k-points and interpolates to the rest, which isn't its default, and the search's trials take a coarser mesh. The other cells' meshes are about as dense. The other methods are such single points on r²SCAN's lowest structures, scaled to their own volume of CuAl2: PBEsol (360 eV, lengths × 1.0011) and RPBE (360 eV, lengths × 1.0199). Neighbours are an element's atoms up to 1.25 times as far as its nearest. A Bader charge is left out where the program warned that the basins are ill-defined. A segregation energy is a form's energy less that of the guest's lowest form in the perfect crystal, so a negative one means that the boundary binds it. Whether the guest would dissolve or precipitate isn't tested.", "known_errors": "In our tests on 6 cases in conducting compounds, twice the area moved the lowest segregation energy by 0.03 eV on average (3% of the mean size, and at most 0.05 eV), and the change in the work of separation by 0.02 eV on average (2% of the mean size, and at most 0.03 eV). Harder searches on other potentials found a form over 0.05 eV lower, in the bulk or at the boundary, in 1 of 20 random cases, and on the faces in 1 of 20. The wider cells were of NiAl, RuAl and TiN, the searches were in those, ZrN and TaN, and neither had a silicide or an antisite.", "lab_check": "Too few measurements could be compared to pass or fail our segregation energies in conducting compounds. Against the only one, a loosely measured free energy in NiAl, r²SCAN bound the guest too strongly, by 438% of the measured size.", "clean_boundary": {"method": "r²SCAN", "crystal": "θ phase", "disorientation_deg": 59.03, "energy_J_m2": 0.232, "excess_volume_A": 0.06, "work_of_separation_J_m2": 2.27, "roomiest_hole_radius_A": 2.33, "roomiest_hole_radius_in_the_bulk_A": 1.85, "repeat_in_coincidence_cells": 2, "found_by": "A search of 14,672 trials on interatomic potentials, ranked by the learned PET-MAD, varied the grains' slide, the boundary's number of atoms and its repeat, at the crystal's composition. r²SCAN relaxed the lowest candidates, and this is the lowest of those that ended soundly, or the simplest that ties with it."}, "in_the_perfect_crystal": [{"form": "in place of Cu", "r²SCAN": {"site_without_the_guest": {"neighbours": "2 Cu at a mean 2.40 Å and 8 Al at a mean 2.56 Å", "Voronoi_volume_A3": 12.1}, "guest_to_neighbours_A": {"Cu": [2.39, 2.39], "Al": [2.68, 2.68, 2.68, 2.68, 2.68, 2.68, 2.68, 2.69]}, "guest_Voronoi_volume_A3": 13.6, "largest_move_of_the_host_A": 0.13, "guest_Bader_charge_e": -1.93}}], "at_the_boundary": [{"form": "in place of Cu, on the plane", "such_places_per_nm2": 1.21, "r²SCAN": {"site_without_the_guest": {"neighbours": "7 Al at a mean 2.59 Å and 2 Cu at a mean 2.60 Å", "Voronoi_volume_A3": 13.8}, "guest_to_neighbours_A": {"Cu": [2.45, 2.69], "Al": [2.56, 2.6, 2.64, 2.75, 2.77, 2.79, 2.86, 3.14]}, "guest_Voronoi_volume_A3": 15.4, "largest_move_of_the_host_A": 0.29, "guest_Bader_charge_e": -1.5, "segregation_energy_eV": -0.05}}, {"form": "in place of Cu, 1.9 Å from the plane", "such_places_per_nm2": 1.21, "r²SCAN": {"site_without_the_guest": {"neighbours": "8 Al at a mean 2.58 Å and 2 Cu at a mean 2.70 Å", "Voronoi_volume_A3": 13.3}, "guest_off_that_site_A": 0.35, "guest_to_neighbours_A": {"Cu": [2.46], "Al": [2.55, 2.6, 2.62, 2.64, 2.71, 2.73, 2.77, 2.96]}, "guest_Voronoi_volume_A3": 15.4, "largest_move_of_the_host_A": 0.35, "segregation_energy_eV": 0.0}}, {"form": "in place of Cu, on the plane (the roomiest site)", "such_places_per_nm2": 1.21, "r²SCAN": {"site_without_the_guest": {"neighbours": "9 Al at a mean 2.68 Å and 2 Cu at a mean 2.70 Å", "Voronoi_volume_A3": 13.9}, "guest_to_neighbours_A": {"Cu": [2.48, 3.05], "Al": [2.51, 2.67, 2.7, 2.72, 2.73, 2.76, 2.9, 2.95, 2.95]}, "guest_Voronoi_volume_A3": 15.3, "largest_move_of_the_host_A": 0.22, "segregation_energy_eV": 0.02}}, {"form": "in place of Cu, 1.9 Å from the plane", "such_places_per_nm2": 1.21, "r²SCAN": {"site_without_the_guest": {"neighbours": "8 Al at a mean 2.53 Å and 1 Cu at a mean 2.46 Å", "Voronoi_volume_A3": 12.8}, "guest_to_neighbours_A": {"Cu": [2.48], "Al": [2.55, 2.56, 2.61, 2.62, 2.65, 2.84, 2.88, 2.91]}, "guest_Voronoi_volume_A3": 15.6, "largest_move_of_the_host_A": 0.46, "segregation_energy_eV": 0.08}}, {"form": "in place of Cu, 1.5 Å from the plane", "such_places_per_nm2": 1.21, "r²SCAN": {"site_without_the_guest": {"neighbours": "8 Al at a mean 2.59 Å and 2 Cu at a mean 2.62 Å", "Voronoi_volume_A3": 13.1}, "guest_to_neighbours_A": {"Cu": [2.51, 2.7], "Al": [2.54, 2.54, 2.63, 2.71, 2.75, 2.82, 2.84, 2.93]}, "guest_Voronoi_volume_A3": 14.8, "largest_move_of_the_host_A": 0.27, "segregation_energy_eV": 0.1}}, {"form": "in place of Cu, 1.9 Å from the plane", "such_places_per_nm2": 1.21, "r²SCAN": {"site_without_the_guest": {"neighbours": "9 Al at a mean 2.63 Å and 2 Cu at a mean 2.62 Å", "Voronoi_volume_A3": 13.0}, "guest_to_neighbours_A": {"Cu": [2.44], "Al": [2.59, 2.59, 2.6, 2.64, 2.69, 2.71, 2.83, 2.84]}, "guest_Voronoi_volume_A3": 15.0, "largest_move_of_the_host_A": 0.59, "segregation_energy_eV": 0.12}}, {"form": "in place of Cu, 1.6 Å from the plane (the tightest site)", "such_places_per_nm2": 1.21, "r²SCAN": {"site_without_the_guest": {"neighbours": "8 Al at a mean 2.55 Å and 2 Cu at a mean 2.48 Å", "Voronoi_volume_A3": 12.3}, "guest_to_neighbours_A": {"Cu": [2.45, 2.49], "Al": [2.56, 2.56, 2.67, 2.69, 2.71, 2.76, 2.79, 2.88]}, "guest_Voronoi_volume_A3": 14.2, "largest_move_of_the_host_A": 0.31, "segregation_energy_eV": 0.35}}], "lowest_form": {"segregation_energy_eV": {"r²SCAN": -0.05, "PBEsol": -0.02, "RPBE": -0.02}, "agreement": "In r²SCAN, PBEsol and RPBE the value is within 0.05 eV of zero."}, "cohesion": {"method": "The cell is parted at the weakest cut that was found for the clean boundary (others may be as weak) by 13 Å of vacuum, with a dipole correction, and relaxed. The change in the work of separation is the guest's energy on the faces less that in its lowest form at the boundary (Rice and Wang's measure), so a positive one strengthens it and a negative one embrittles it. This is ideal brittle parting, with no plasticity, and it matters only as far as the guest gathers there. r²SCAN relaxed 3 of the potential's forms on the faces.", "lab_check": "Too few measurements could be compared to pass or fail our changes to cohesion in conducting compounds. r²SCAN had the right sign for 0 of 2 guests that mechanical tests find to strengthen NiAl's boundaries, or for 2 of 2 with the guest left where the cut finds it. No other compound was checked.", "doubts": ["Some of these results are doubtful; see the notes after them."], "with_the_guest_in_its_lowest_form_on_or_just_under_either_face": {"form": "in place of Cu, 0.3 Å beyond the outermost plane of a face that ends in Al", "r²SCAN": {"site_without_the_guest": {"neighbours": "6 Al at a mean 2.53 Å and 2 Cu at a mean 2.64 Å"}, "guest_off_that_site_A": 1.48, "guest_to_neighbours_A": {"Al": [2.61, 2.62, 2.63, 2.7], "Cu": [2.73]}, "largest_move_of_the_host_A": 1.68, "guest_Bader_charge_e": -1.2, "change_in_work_function_eV": 0.03, "segregation_energy_eV": -1.27}, "change_in_work_of_separation_eV_per_guest": {"r²SCAN": -1.23, "PBEsol": -1.1, "RPBE": -1.03}, "at_this_coverage": {"r²SCAN": {"J_m2": -0.24, "percent_of_the_clean_work": -10.5}}, "agreement": "The methods agree on the sign. In r²SCAN, PBEsol and RPBE it lowers the work of this parting, which may not be the easiest. They span 0.20 eV, or 16% of the largest."}, "with_the_guest_left_where_that_cut_finds_it": "the same form", "notes_on_the_results": {"doubts": ["A form on the faces that relaxed about 0.1 eV lower isn't counted, since in it the guest or a host's atom moved to the other element's site.", "So its faces are metastable, and the value of a guest that disturbs them is unsure by up to about 0.7 eV."]}}, "structure": {"about": "The lowest form at the boundary, relaxed in r²SCAN, in Å, from the guest outwards. The boundary is normal to z.", "cell": [[8.487, 4.875, 0.0], [0.0, 9.75, 0.0], [0.0, 0.0, 24.134]], "atoms": "Ge 0.00 0.00 0.00; Cu -1.07 -1.52 1.59; Al 0.18 0.82 -2.42; Al 2.56 -0.36 -0.29; Al 1.12 2.09 1.15; Cu 1.04 -1.64 -1.86; Al 1.14 -0.43 2.46; Al -1.03 2.48 -0.67; Al -1.13 -2.46 -0.68; Al -1.89 0.93 1.93; Al 1.20 -2.78 0.82; Al -2.59 0.63 -2.03; Al -3.28 -0.89 0.26; Cu -3.33 1.77 0.12; Cu 1.04 3.13 -1.91; Cu -1.07 3.29 1.66; Cu -1.03 -0.41 3.80; Al 3.27 2.09 -1.01; Al -1.01 -1.81 -3.45; Cu 3.35 -1.63 1.59; Cu -3.14 -1.84 -1.97; Al 3.21 -0.34 -2.84; Al -0.25 2.07 3.81; Cu 1.11 -0.56 -4.16; Al 3.99 0.93 1.78; Al 3.15 -2.97 -1.51; Al -1.75 -3.90 1.84; Al 0.40 -4.08 -2.25; Al -3.17 -1.63 3.05; Al -0.24 -2.79 3.83; Al -1.03 3.05 -3.50; Cu 3.22 3.25 1.56; Cu -0.33 -4.85 -0.08; Al 2.42 2.03 3.78; Cu 3.24 -0.42 3.76; Al 1.92 1.93 -4.20; Al -1.03 0.71 -4.86; Al 2.18 4.57 -0.24; Cu -3.16 -0.58 -4.11; Al 2.42 -2.81 3.80; Al 1.04 4.63 2.39; Al -2.42 -4.25 -2.11; Al 1.08 -0.49 5.24; Al 1.90 -2.93 -4.19; Al -3.18 0.86 4.47; Al -3.93 1.89 -4.13; Cu -1.06 0.79 5.88; Al 3.20 4.30 -2.79; Cu 1.10 4.30 -4.15; Al -3.05 -5.52 0.26; Al -1.83 -1.64 5.88; Cu 1.11 0.65 -6.26; Al -1.01 -4.15 -4.79; Al -3.91 -2.99 -4.12; Al 3.22 -0.62 -5.60; Al 0.33 -1.78 -6.24; Cu -1.05 -5.25 3.81; Cu 3.17 4.43 3.79; Cu 3.19 0.76 5.85; Al -3.16 -3.97 4.47; Al -2.36 -1.80 -6.20; Al 1.06 4.39 5.22; Al 1.07 2.04 6.51; Al -1.81 3.24 5.89; Cu -3.14 0.62 -6.20; Al 0.35 3.09 -6.25; Al 3.74 5.71 1.81; Al 1.07 -2.84 6.52; Cu -1.05 -4.08 5.91; Al 3.96 -1.67 5.88; Al -2.36 3.07 -6.21; Cu -3.14 -5.46 -4.13; Cu 1.11 -4.23 -6.23; Cu -3.19 -6.64 -1.96; Al 3.22 4.25 -5.58; Al -1.00 0.56 -7.65; Al 3.97 3.20 5.86; Al 3.23 1.91 -6.88; Al -3.14 -6.53 3.15; Al -3.18 0.69 7.29; Al -0.28 -0.48 7.97; Cu -3.12 -4.24 -6.20; Al 3.24 -2.97 -6.87; Cu -1.06 1.99 7.97; Al 2.38 -0.53 7.92; Cu -1.06 -2.89 7.99; Al 1.91 -0.60 -8.33; Cu 1.11 1.87 -8.36; Cu 3.19 5.64 5.85; Cu 3.17 1.96 7.93; Al -1.00 -4.31 -7.63; Cu 1.14 -3.00 -8.29; Al -3.18 -4.18 7.29; Cu 3.18 -2.92 7.93; Cu -3.12 1.83 -8.28; Al -0.29 4.41 7.99; Al -3.93 -0.64 -8.28; Al -1.00 -1.80 -9.02; Al 2.37 4.33 7.91; Al -3.20 -1.66 8.61; Cu -3.13 -3.03 -8.26; Al 1.06 1.77 9.29; Al 1.90 4.25 -8.31; Al -1.02 3.12 -9.00; Al 1.07 -2.99 9.32; Al -1.78 0.76 9.99; Cu -1.06 -1.65 10.10; Al 0.35 0.51 -10.30; Al 3.23 1.82 -9.69; Al -2.40 0.48 -10.24; Al 3.91 0.62 9.84; Cu -1.06 3.19 10.10; Al -3.91 -5.51 -8.28; Cu 1.10 -1.82 -10.53; Cu 3.23 -1.79 10.15; Al -1.73 -4.07 10.08; Cu 1.00 3.08 -10.54; Cu -3.10 -1.85 -10.44; Al 1.02 -0.67 11.00; Al 0.49 -4.26 -10.24; Cu 3.23 3.06 10.20; Al -3.19 -6.52 8.60; Cu -3.09 3.02 -10.44; Al -2.50 -4.30 -10.26; Al 3.20 -0.61 -11.03; Al 1.10 4.31 10.72; Al -3.10 -1.12 11.37; Al 3.89 5.46 9.83; Al -1.08 2.05 -11.85; Al 1.93 1.69 11.82; Al -0.96 -2.57 -11.79; Al 3.27 6.59 -9.70; Al 3.17 4.19 -11.22; Al 2.13 -3.18 11.85; Cu -3.85 1.36 11.98; Cu -0.94 -5.26 -11.88; Cu -4.13 -3.42 -12.06; Al -3.19 -5.94 11.37"}, "run_times": ["relaxations with the learned potential PET-MAD, which propose the guest's sites, 3 runs (96 to 138 atoms): 82 to 674 s each on 16 vCPUs (AMD EPYC).", "r²SCAN relaxation, 23 runs (96 to 138 atoms): 84 to 1,114 s each on 8 vCPUs (AMD EPYC, AMD EPYC 9755, Intel Xeon).", "r²SCAN single point, with a search for lower electronic states, in the DFT code, 2 runs (96 atoms): 295 to 375 s each on 8 vCPUs (AMD EPYC).", "PBEsol stresses of the perfect crystal, for its lattice, in the DFT code (6 atoms): 51 s on 16 vCPUs (AMD EPYC).", "PBEsol single point, with a search for lower electronic states, in the DFT code, 2 runs (96 atoms): 158 to 163 s each on 8 vCPUs (AMD EPYC).", "RPBE stresses of the perfect crystal, for its lattice, in the DFT code (6 atoms): 49 s on 16 vCPUs (AMD EPYC).", "RPBE single point, with a search for lower electronic states, in the DFT code, 2 runs (96 atoms): 138 to 165 s each on 8 vCPUs (AMD EPYC, AMD EPYC 9755).", "r²SCAN single point, with a search for lower electronic states, in the DFT code (138 atoms): 32 s on one H100.", "r²SCAN single point, with a search for lower electronic states, in the DFT code, 8 runs (138 atoms): 306 to 793 s each on 16 vCPUs (AMD EPYC, AMD EPYC 9755, Intel Xeon).", "PBEsol single point, with a search for lower electronic states, in the DFT code, 2 runs (138 atoms): 169 to 288 s each on 16 vCPUs (AMD EPYC, Intel Xeon).", "PBEsol single point, with a search for lower electronic states, in the DFT code (138 atoms): 16 s on one H100.", "RPBE single point, with a search for lower electronic states, in the DFT code, 2 runs (138 atoms): 390 to 473 s each on 16 vCPUs (Intel Xeon).", "RPBE single point, with a search for lower electronic states, in the DFT code (138 atoms): 16 s on one H200.", "r²SCAN single point, with a search for lower electronic states, in the DFT code (138 atoms): 51 s on one H200.", "PBEsol single point, with a search for lower electronic states, in the DFT code (138 atoms): 28 s on one H200.", "RPBE single point, with a search for lower electronic states, in the DFT code (138 atoms): 23 s on one H100."]}